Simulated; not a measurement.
{"formula": "BaTa2O6", "space_group": "P-31m", "property": "lattice thermal conductivity", "of": {"temperature_K": 300}, "method": {"name": "the phonons' Boltzmann equation with three-phonon, four-phonon and isotope scattering, and wave-like tunnelling between branches, on forces from r²SCAN", "program": "The DFT code, phono3py 4.13 and FourPhonon 1.3, with our own scripts for the force constants", "known_error": "In our test of r²SCAN near 300 K on 44 crystals that are bonded in three dimensions, it lay typically 13% above single crystals' measured values and 50% above polycrystals', and one in ten was off by a factor of 2."}, "notes": ["The crystal is taken as perfectly ordered, and any mixing of its elements on one kind of site, as in a solid solution, would usually lower the conductivity, and greatly if their masses differ widely.", "The conductivity is a mean over directions, for the perfect lattice as it is at 0 K, whether or not that survives to this temperature.", "The force constants were fitted to the forces in 100 randomly displaced supercells, with Born charges found by perturbation theory with r²SCAN.", "The strongest bonds set the cubic forces' share, which says little of a loosely held atom.", "The carriers' medians are weighted by the heat that each mode carries, and that of the free path needn't be the product of the other two. These medians follow whichever modes still carry the heat, so more scattering can raise them.", "The carriers' speed along a direction is only its part that way, and the figures that name no direction are of the mean.", "Branches are counted from the lowest at each wavevector.", "The phonons' mesh has 1,089 wavevectors, and a listed mode's share of the heat is that of all its equivalent wavevectors together. The modes nearest Γ also stand for the longer waves that the mesh misses, so their shares, and those of the lowest frequencies, depend on the mesh. The four-phonon rates are sampled at random, so the lifetime and share of a mode that is scattered mostly that way can be far off.", "Tunnelling between branches is in the conductivity, and is left out of the shares of the heat and of the medians.", "The grains' walls are taken to scatter every phonon. The values by axis within one grain have the bulk crystal's tunnelling.", "Wavevectors q are in the reciprocal axes of the conventional cell.", "The values leave out spin–orbit coupling.", "The remaining notes are on the crystal's structure and ground state.", "In a wide-gap oxide of Ti, V, Nb, Ta, Mo or W, the gap in r²SCAN is typically 0 to 15% below the measured edge of absorption, by our tests."], "structure": {"cell": {"a": 5.351, "c": 5.679}, "sites": [["Ba", "1a", 0, 0, 0], ["Ta", "2d", "1/3", "2/3", 0.5], ["O", "6k", 0.3953, 0, 0.303]], "relaxed_in": "r²SCAN", "starting_structure": "a calculated one from the Alexandria database"}, "values": {"conductivity_W_per_m_K": 3.3, "conductivity_by_axis_W_per_m_K": {"a": 4.0, "b": 4.0, "c": 1.9}, "isotopically_pure_conductivity_W_per_m_K": 3.3, "conductivity_in_100_nm_grains_W_per_m_K": 2.7, "conductivity_by_axis_within_one_100_nm_grain_W_per_m_K": {"a": 3.3, "b": 3.3, "c": 1.4}, "frequency_below_which_heat_is_carried_in_100_nm_grains_cm-1": {"50%": 61, "90%": 233}, "percent_of_heat_by_the_lowest_three_branches_in_100_nm_grains": 54, "lattice_thermal_diffusivity_mm2_per_s": 1.6, "isochoric_heat_capacity_MJ_per_m3_K": 2.02, "heat_carriers": {"median_free_path_nm": 13, "median_speed_km_per_s": 2.3, "median_lifetime_ps": 6.4, "percent_of_heat_capacity_that_carries_half_the_heat": 3.0}, "heat_carriers_along_the_best_direction": {"median_speed_km_per_s": 1.9, "median_lifetime_ps": 6.2, "percent_of_heat_capacity_that_carries_half_the_heat": 2.0}, "heat_carriers_along_the_worst_direction": {"median_speed_km_per_s": 1.3, "median_lifetime_ps": 8.4, "percent_of_heat_capacity_that_carries_half_the_heat": 0.66}, "frequency_below_which_heat_is_carried_cm-1": {"50%": 56, "90%": 222}, "percent_of_heat_by_frequency_cm-1": {"0 to 50": 46, "50 to 100": 31, "100 to 150": 7, "150 to 200": 4, "200 to 250": 6, "250 to 300": 1, "over 300": 4}, "percent_of_heat_by_branch": {"1": 21, "2": 19, "3": 19, "4": 12, "5": 3, "6": 2, "7 to 27": 23}, "modes_that_carry_the_most_heat": [{"branch": 3, "at": "q = (1/11, 0, 0)", "equivalent_wavevectors": 6, "frequency_cm-1": 37, "speed_km_per_s": 5.6, "lifetime_ps": 19, "percent_of_heat": 5.6}, {"branch": 2, "at": "q = (1/11, 0, 1/9)", "equivalent_wavevectors": 12, "frequency_cm-1": 23, "speed_km_per_s": 2.4, "lifetime_ps": 39, "percent_of_heat": 3.6}, {"branch": 1, "at": "q = (1/11, 0, 1/9)", "equivalent_wavevectors": 12, "frequency_cm-1": 21, "speed_km_per_s": 2.8, "lifetime_ps": 22, "percent_of_heat": 2.9}, {"branch": 3, "at": "q = (0, 0, 1/9)", "equivalent_wavevectors": 2, "frequency_cm-1": 24, "speed_km_per_s": 3.6, "lifetime_ps": 57, "percent_of_heat": 2.6}, {"branch": 4, "at": "q = (1/11, 1/11, 0)", "equivalent_wavevectors": 6, "frequency_cm-1": 62, "speed_km_per_s": 4.9, "lifetime_ps": 12, "percent_of_heat": 2.1}, {"branch": 3, "at": "q = (1/11, 0, 1/9)", "equivalent_wavevectors": 12, "frequency_cm-1": 42, "speed_km_per_s": 4.0, "lifetime_ps": 7.0, "percent_of_heat": 1.9}, {"branch": 2, "at": "q = (1/11, 0, 0)", "equivalent_wavevectors": 6, "frequency_cm-1": 19, "speed_km_per_s": 2.8, "lifetime_ps": 23, "percent_of_heat": 1.7}, {"branch": 2, "at": "q = (2/11, −1/11, 1/9)", "equivalent_wavevectors": 6, "frequency_cm-1": 28, "speed_km_per_s": 2.3, "lifetime_ps": 42, "percent_of_heat": 1.5}], "heat_capacity_weighted_anharmonic_linewidth_percent_of_frequency": 2.9, "cubic_forces_at_classical_thermal_displacements_percent_of_harmonic": 14, "four_phonon_percent_of_heat_carrying_phonons_scattering": 16, "tunnelling_percent_of_conductivity": 8}, "ground_state": {"method": "r²SCAN", "program": "dft", "energy_above_hull_meV_per_atom": 17, "magnetic_order": "none"}, "notes_on_the_results": {"notes": ["The conductivity would be 21% higher without four-phonon scattering, and unchanged in the relaxation-time approximation.", "Our own correction for the longest sound waves, which phono3py's mesh samples poorly, gives 8% of the conductivity.", "Tunnelling isn't calculated again for the mean values without four-phonon scattering, with one isotope of each element and in grains, but is held at 0.26 W/(m K).", "By the fitted force constants, the lowest optical mode at Γ is 38 cm⁻¹, moving the atoms mostly along c, with 99% of its kinetic energy on Ta; and the lowest mode of the waves that double the cell, at L, is 23 cm⁻¹, moving the atoms mostly perpendicular to c, with 47% of its kinetic energy on Ba, 38% on Ta and 15% on O. Under 40 cm⁻¹ the fit can be off by tens of cm⁻¹, and can hide a weak instability. But a separate calculation by frozen waves gave 18 cm⁻¹ for the lowest optical mode at Γ. So at least one of the two calculations is off there, and the conductivity may be too.", "A separate calculation of its harmonic spectrum, by frozen waves, found no imaginary mode at its own wavevectors.", "The remaining notes are on the crystal's structure and ground state.", "The crystal lies 17 meV per atom above another structure of this formula, one built by analogy with a form of BaNb₂O₆, in space group Pbam."]}, "run_times": {"this_property": ["Drawing of randomly displaced supercells: 1 s on 4 vCPUs (AMD EPYC).", "r²SCAN single point, 94 runs: from 11 s (27 atoms, 12 k-points) to 36 s (45 atoms, 2×2×2 k-mesh) on 4 vCPUs (AMD EPYC), summing to 30 min.", "r²SCAN single point, 10 runs (45 atoms): from 7 s to 28 s (both of those: 9 k-points) on 16 vCPUs, summing to 1.9 min.", "r²SCAN DFPT permittivity and Born charges with their ground state (9 atoms, 81 k-points, further k-points of its own for the field's response): 15 s on 4 vCPUs (AMD EPYC).", "phono3py and FourPhonon, phonon Boltzmann transport with three-phonon scattering and randomly sampled four-phonon processes, after a fit of force constants to given forces (9 atoms, 1,089 three-phonon q-points): 4.3 min on 16 vCPUs (Intel Xeon).", "Together these used 3.7 vCPU-hours."]}}